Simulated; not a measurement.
{"formula": "Ti2TaIr3", "space_group": "Pmma", "property": "optical response and colour of a metal", "method": {"name": "r²SCAN", "program": "dft", "known_error": "In our tests on 21 metals, its reflectance near 633 nm missed the measured one by 4 percentage points in the median, but by 19 to 28 in copper, TiN and AuAl₂, and in an earlier test by 38 in VN."}, "notes": ["The spectrum is that of independent particles, without local fields or spin–orbit coupling. The free electrons' damping isn't calculated, but taken as 0.1 eV. The transitions between bands are smeared by 0.1 eV, and their lifetimes, which would smooth peaks and dips, are left out.", "A reflectance is a flat surface's at normal incidence, and the colour is that of its mirror reflection in daylight. They and ε are means over polarisations. The film is free-standing and has that mean ε, and the sunlight is AM1.5G. The sphere is far smaller than the wavelength, and a value for a range is a mean over photon energy.", "The lowest plasmon is taken as the first energy at which ε₁ rises through zero with an ε₂ under 2, or under 5 if that zero is sharp. The strongest peak of energy loss can lie far higher. Over 8 eV ε₁ often grazes zero, so the plasmon can be many eV wide, and another zero could have counted. Its energy hasn't been tested against measurement."], "values": {"unscreened_plasma_energy_of_free_electrons_eV": 3.97, "least_unscreened_plasma_energy_over_polarisations_eV": 3.27, "polarisation_of_plasmon_and_onset": "along b", "lowest_plasmon_eV": 13.6, "interband_onset_eV": null, "reflectance_percent": {"450 nm": 55, "550 nm": 53, "633 nm": 57, "650 nm": 57}, "permittivity_at_633_nm": {"ε1": 6.0, "ε2": 28}, "interband_ε2": {"0.5 eV": 64, "0.75 eV": 36, "1 eV": 35, "1.25 eV": 29, "1.5 eV": 29, "2 eV": 27, "3 eV": 23, "5 eV": 14}, "colour_CIELAB": {"L*": 78, "a*": 2, "b*": -1, "C*": 2}, "sunlight_absorbed_by_an_opaque_piece_percent": 42, "daylight_through_a_10_nm_film_percent": 17, "width_of_hyperbolic_range_eV": 0.0, "absorption_of_a_small_sphere_in_water_um2_per_um3": {"400 to 700 nm": 9.1, "700 to 1350 nm": 4.0}, "mean_interband_ε2_from_800_to_2500_nm": 36}, "structure": {"cell": {"a": 13.539, "b": 2.882, "c": 4.697}, "sites": [["Ti", "4i", 0.087, 0, 0.2382], ["Ta", "2e", 0.25, 0, 0.6428], ["Ir", "2f", 0.25, 0.5, 0.1311], ["Ir", "4j", 0.0759, 0.5, 0.7511]], "relaxed_in": "r²SCAN", "starting_structure": "a calculated one, made by putting other elements into a structure from the Materials Project or the Crystallography Open Database and relaxing it with the learned potential PET-OMat"}, "ground_state": {"method": "r²SCAN", "program": "dft", "energy_above_hull_meV_per_atom": 56, "magnetic_order": "none"}, "notes_on_the_results": {"notes": ["The free electrons' plasma energy is 3.97 eV (3.3 along a, 4.9 along b and 3.6 along c). The plasmon is given for light polarised along b, where the crystal conducts best. That polarisation's ε₁ first rises through zero at 0.98 eV, but with an ε₂ of 25 that is too damped to count as a plasmon. The lowest zero that is sharp, or has little loss, is the plasmon at 13.60 eV.", "For light polarised along b, the ε₂ of the transitions between bands is already over 1 at 0.3 eV, the lowest energy that is looked at, so no onset is given. A clear window, in which it stays under 1 just above the plasmon, is looked for only where the plasmon lies under 5 eV.", "At 633 nm, depending on the polarisation, it reflects 59% along a, 57% along b and 54% along c, a contrast of 6 points by the unrounded values.", "The absorption of a small sphere of it in water has no strong, clear peak between 0.5 and 5 eV, but rises to 37 μm² per μm³ by 5 eV. The sphere's plasmon needs ε₁ near −3.5 and a small ε₂.", "From 3.07 eV to 4.01 eV, ε₁ is negative for one polarisation and positive for another, and that is the widest of several such stretches. But to count as hyperbolic it has to be larger in size than ε₂ in both, and no such range is 0.05 eV wide. Within that stretch it comes nearest at 3.61 eV, where ε is 0.61 + 22i along a, −3.0 + 22i along b and 3.1 + 22i along c."]}, "run_times": {"this_property": ["r²SCAN single point with independent-particle optics (12 atoms, 336 k-points, 168-point k-mesh for the optics, 208 bands, k·p interpolation between the k-points): 3.6 min on 4 vCPUs (AMD EPYC)."]}}